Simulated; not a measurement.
{"step": "CH3NH* → CH2NH* + H*", "face": "ScSi(010)", "about": "Part of a network of reactions for the thermal atomic layer deposition of ScSi on itself. The slab was cut from the crystal at rev-vdW-DF2's lattice (a = 3.975, b = 9.870, c = 3.658 Å), and is 7.6 Å thick, with its lowest 50% of atoms held and Sc and Si outermost. In rev-vdW-DF2 it had the lowest surface energy of 26 endings of 9 low-index faces that aren't polar, each in its smallest cell, at chemical potentials midway between those of the film's equilibria with its two neighbouring solids. In rev-vdW-DF2's tests of this slab with Cl, CO and an adatom, a finer k-mesh than the energies' moved an energy of adsorption by up to 0.01 eV (0.6%), a wider cell (where the site was the same) by 0.007 eV (0.3%), and more held layers by 0.02 eV (1.1%), where the percentages are of those energies' mean size. Its low work function can bring the program's warning of density in the vacuum, but 7.5 Å more vacuum moved the energies of HN(CH₃)₂, CH₃ and Br by at most 0.001 eV (0.1% of their binding).", "method": "Plane-wave PAW DFT in our DFT code. rev-vdW-DF2 made the structures and vibrations, from starts that learned potentials proposed, and r²SCAN+rVV10, optB88-vdW and RPBE are single points on those structures. optB88-vdW is close kin to rev-vdW-DF2, so their agreement shows little, and RPBE has no dispersion, so it binds large fragments too weakly. A star marks what is adsorbed. Each fragment is alone in its cell on a clean face, where a film that grows is crowded and rough. Energies are electronic, with no zero-point energy unless they say so. The slab is Sc32Si32, with its lowest 32 atoms held, in a cell of 1.16 nm² by 25 Å, with a dipole correction. Its k-mesh is 2×2 shifted for structures and 3×3 for energies, which are extrapolated from a Gaussian smearing of 0.2 eV. Each energy had a search for lower electronic states. rev-vdW-DF2's also tested for a magnet, and the other methods have spin only where it found one. Wavenumbers are with the slab held still, so by the reduced mass the stretch of a bond to one of its atoms is too low, by up to about half where that atom is much the lighter. Reactants and products are each at their lowest found, and apart, from runs that aren't among those timed here. Atoms count as bonded within 1.22 times the sum of their covalent radii plus 0.1 Å, and hollows of different stacking aren't told apart.", "search": "The learned potential PET-MAD began 18 scans and 40 guesses with the bonds half made, and refined the lowest, which it also tried at 24 other places. Another learned potential climbed from 32 copies of the lowest tops. DFT tried 4 of the lowest paths, and a lower one may exist. Moves between sites and conformers are taken to be faster than the step. One calculator jumped between all these structures, which is the likely cause of any warning on its trajectory's energy.", "known_errors": ["Against 15 barriers of small molecules on Ru, Rh, Ir and NiAl, derived from measurements (three are those of functionals that match molecular beams, one of them RPBE), the mean absolute error was 0.41 eV (46% of the mean size) in rev-vdW-DF2, 0.50 (55%) in r²SCAN+rVV10, 0.35 (39%) in optB88-vdW and 0.16 (18%) in RPBE. On average rev-vdW-DF2 put the 7 from the gas 0.56 eV (77%) too low, the 5 splittings on the surface 0.29 eV (31%) too low and the 3 recombinations 0.28 eV (22%) too high. In rev-vdW-DF2, 29 differences between them of over 0.2 eV (0.87 on average) were 58% off, and 86% had the right sign. So rev-vdW-DF2 missed our pass mark (0.2 eV and 25%, with differences under 50% off and 85% right in sign). RPBE met it. Trends between faces are barely tested. No measured case had a halogen, a precursor or a large ligand, or was on Mo or a silicide.", "A random 162 steps were searched again on PET-MAD alone, about three times as hard and from another seed. In rev-vdW-DF2 its top was over 0.1 eV lower (about 14% of a typical barrier) in 24, and that much higher in 11. Only 10 of the lower ones were converged saddles that lead to the products, and those were at most 0.5 eV lower.", "As a test of the program alone, VASP made r²SCAN+rVV10 single points on the same structures for 1099 steps of smaller fragments without spin. Its barriers differed from our DFT code's by a mean 0.004 eV (0.6% of their mean size), and by at most 0.03."], "outcome": "The top is a saddle that was converged on DFT's forces, with a negative curvature along its mode. DFT relaxations from its two sides gave the structures before and after it. Those could stop at 0.05 eV/Å, so either may be a shelf and no true minimum.", "top_above_the_reactants_eV": {"rev-vdW-DF2": 1.25, "r²SCAN+rVV10": 1.39, "optB88-vdW": 1.27, "RPBE": 1.42, "range": "0.17 eV, 13% of their mean size (0.14 eV without RPBE)"}, "reaction_energy_eV": {"rev-vdW-DF2": 0.6, "r²SCAN+rVV10": 0.63, "optB88-vdW": 0.58, "RPBE": 0.72, "range": "0.14 eV, 22% of their mean size (0.05 eV without RPBE)", "signs": "agree"}, "rates": {"about": "By transition-state theory, at kT/h over the highest in free energy of the top and the two sides, with no tunnelling, diffusion or count of equivalent paths. Where two fragments meet, a constant is per site, and is to be multiplied by both coverages. The adsorbate's atoms vibrate harmonically on a rigid slab, with imaginary modes and those under 50 cm⁻¹ raised to that, which understates the entropy of what is loosely bound.", "°C": [200, 300, 400], "forward": {"rev-vdW-DF2_zero_point_change_to_the_top_eV": -0.19, "rev-vdW-DF2_prefactor_over_the_top_at_300_°C_per_s": "2.5e+12", "log10_rate_constant_per_s": {"rev-vdW-DF2": [1.1, 3.1, 4.6], "r²SCAN+rVV10": [-0.4, 1.9, 3.5], "optB88-vdW": [0.8, 2.9, 4.4], "RPBE": [-0.7, 1.6, 3.3], "range": [1.8, 1.5, 1.3], "range_without_RPBE": [1.5, 1.2, 1.1]}}, "backward": {"rev-vdW-DF2_zero_point_change_to_the_top_eV": 0.04, "rev-vdW-DF2_prefactor_over_the_top_at_300_°C_per_s": "8.1e+12", "log10_rate_constant_per_s": {"rev-vdW-DF2": [5.6, 6.9, 7.8], "r²SCAN+rVV10": [4.5, 6.0, 7.0], "optB88-vdW": [5.1, 6.5, 7.4], "RPBE": [5.1, 6.5, 7.5], "range": [1.1, 0.9, 0.8], "range_without_RPBE": [1.1, 0.9, 0.8]}}}, "in_rev-vdW-DF2": {"apart": {"CH3NH*": "N to 2 Sc", "CH2NH*": "C to 2 Sc; N to 1 Sc", "H*": "H to 2 Sc"}, "along_the_path": {"before": {"eV_against_the_top_on_the_structures_mesh": -1.22, "parting_C1–H2_Å": 1.11, "bonded": "N to 2 Sc"}, "top": {"eV_against_the_top_on_the_structures_mesh": 0.0, "parting_C1–H2_Å": 1.97, "bonded": "C to 1 Sc; H to 1 Sc; N to 2 Sc"}, "after": {"eV_against_the_top_on_the_structures_mesh": -0.17, "parting_C1–H2_Å": 2.73, "bonded": "C to 1 Sc; H to 2 Sc and 1 Si; N to 2 Sc"}}, "at_the_top": {"bonds_to_the_slab_Å": {"C1–Sc(s)": [2.48], "H2–Sc(s)": [1.96], "N5–Sc(s)": [2.24, 2.38]}, "own_bonds_Å": {"C1–H3": 1.1, "C1–H4": 1.09, "C1–N5": 1.38, "N5–H6": 1.03}, "bader_charge_e": -1.06, "bader_charges_e": {"C1": 0.26, "H2": -0.41, "H3": 0.01, "H4": 0.01, "N5": -1.25, "H6": 0.33}, "work_function_eV": {"clean": 2.93, "with_it": 3.03}, "d_band_centre_of_the_bonded_atoms_when_clean_eV": 1.38, "largest_move_of_a_slab_atom_Å": 0.36, "wavenumbers_cm-1": "649i 143 165 228 275 368 390 634 743 893 1044 1162 1231 1302 1433 2977 3079 3320", "structure_Å": "C1 0.00 0.00 2.46; H2 -0.03 1.50 1.17; H3 0.72 0.24 3.24; H4 -1.00 0.39 2.62; N5 0.09 -1.23 1.83; H6 0.95 -1.73 2.10; Sc(s) 1.11 0.21 0.25; Sc(s) -0.99 -2.30 0.19"}}, "run_times": ["a search for a fragment's poses with the learned potential PET-MAD (70 atoms): 139 s on 16 vCPUs (AMD EPYC).", "a search for a step's saddles with the learned potential PET-MAD (70 atoms): 1,075 s on 16 vCPUs (AMD EPYC).", "rev-vdW-DF2 search for a saddle and its ends in our DFT code, with the learned potential PET-MAD choosing the steps, 2 runs (70 atoms): 499 to 640 s each on 16 vCPUs (AMD EPYC, Intel Xeon).", "rev-vdW-DF2 relaxation of a slab in our DFT code (64 atoms): 66 s on 16 vCPUs (Intel Xeon).", "rev-vdW-DF2 single point on a slab in our DFT code, with a search for lower electronic states, 3 runs (64 to 70 atoms): 26 to 302 s each on 16 vCPUs (AMD EPYC, Intel Xeon).", "r²SCAN+rVV10 single point on a slab in our DFT code, with a search for lower electronic states, 2 runs (64 to 70 atoms): 99 to 120 s each on 16 vCPUs (AMD EPYC).", "optB88-vdW single point on a slab in our DFT code, with a search for lower electronic states, 2 runs (64 to 70 atoms): 34 to 55 s each on 16 vCPUs (AMD EPYC).", "RPBE single point on a slab in our DFT code, with a search for lower electronic states, 2 runs (64 to 70 atoms): 32 to 48 s each on 16 vCPUs (AMD EPYC, Intel Xeon).", "searches for saddles and their ends with a learned potential, and not DFT (70 atoms): 28 s on one shared H100.", "rev-vdW-DF2 force constants of an adsorbate by finite differences in our DFT code (70 atoms): 753 s on 16 vCPUs (Intel Xeon)."]}